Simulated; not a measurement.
{"formula": "Nb4Re", "space_group": "R-3m", "property": "electric field gradients and quadrupole couplings", "method": {"name": "r²SCAN", "program": "dft", "known_error": "In our tests on 74 crystals, 83 quadrupole couplings of various elements lay typically 10% from the measured ones, and within 25% four times in five, though small ones can be far off."}, "notes": ["Spin–orbit coupling is left out, which can move the gradients at and beside Re. In our tests it moved some heavy elements' by next to nothing, and Bi's in Bi₂Se₃ by over half."], "caution": "Some of these results are doubtful; see the notes after them.", "structure": {"cell": {"a": 4.558, "c": 14.307}, "sites": [["Nb", "6c", 0, 0, 0.1962], ["Nb", "6c", 0, 0, 0.3966], ["Re", "3a", 0, 0, 0]], "relaxed_in": "r²SCAN", "starting_structure": "a calculated one from the Alexandria database"}, "values": {"sites": null}, "ground_state": {"method": "r²SCAN", "program": "dft", "energy_above_hull_meV_per_atom": 0, "magnetic_order": "none"}, "notes_on_the_results": {"notes": ["The gradients are for atoms at rest. Vzz is the tensor's principal value of largest size, in 10²¹ V/m², and η its asymmetry. C_Q is the size of eQVzz/h, for ¹⁸⁷Re, which has spin 5/2 and Q = +1940 mb (Stone, IAEA, INDC(NDS)-0833, 2021). A site's number counts its element's sites in the structure's order. None is given as a value, since a gradient at Re didn't settle.", "The gradient at Re didn't settle, since its Vzz of about +0.54 changes by 0.43 on a coarser mesh of k-points.", "Vzz at other sites: Nb1 −2.90, Nb2 +1.51.", "At another element's site that isn't called unsure, a coarser mesh of k-points may change the gradient by up to a quarter, or by 0.04 × 10²¹ V/m² where it is small."]}, "run_times": {"this_property": ["r²SCAN single point with electric field gradients (5 atoms, 5,488 k-points, 800 eV cutoff): 16 s on 16 vCPUs (AMD EPYC).", "r²SCAN single point with electric field gradients (5 atoms, 2,646 k-points, 800 eV cutoff): 24 s on 4 vCPUs (AMD EPYC).", "Together these used 5.9 vCPU-minutes."]}}